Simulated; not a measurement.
{"formula": "Bi4V2O11", "space_group": "Cm", "property": "electric field gradients and quadrupole couplings", "method": {"name": "r²SCAN", "program": "dft", "known_error": "In our tests on 74 crystals, 83 quadrupole couplings of various elements lay typically 10% from the measured ones, and within 25% four times in five, though small ones can be far off."}, "notes": ["The gradients are for atoms at rest. Vzz is the tensor's principal value of largest size. A coupling is the size of eQVzz/h, for the isotope's tabulated quadrupole moment Q (Stone, IAEA, INDC(NDS)-0833, 2021, and for Bi arXiv:2503.19488). A site's number counts its element's sites in the structure's order. The gradients are calculated with harder PAW data than usual, which can change the gradients at elements other than Bi by about a tenth.", "Spin–orbit coupling is left out, which can move the gradients at and beside Bi. In our tests it moved some heavy elements' by next to nothing, and Bi's in Bi₂Se₃ by over half.", "The remaining notes are on the crystal's structure and ground state.", "With spin–orbit coupling a gap in r²SCAN is usually too narrow, so it needn't be nearer the real one than the gap without."], "caution": "Some of these results are doubtful; see the notes after them.", "structure": {"cell": {"a": 5.679, "b": 15.155, "c": 5.63, "beta": 92.2}, "sites": [["Bi", "4b", 0, 0.1612, 0], ["Bi", "4b", 0.0707, 0.3237, 0.4774], ["V", "2a", 0.0725, 0, 0.5127], ["V", "2a", 0.5022, 0, 0.9422], ["O", "2a", 0.2795, 0, 0.1187], ["O", "2a", 0.3732, 0, 0.6434], ["O", "2a", 0.9185, 0, 0.7547], ["O", "4b", 0.132, 0.3988, 0.9979], ["O", "4b", 0.3007, 0.2471, 0.2247], ["O", "4b", 0.3203, 0.2502, 0.7071], ["O", "4b", 0.4915, 0.4024, 0.3818]], "relaxed_in": "r²SCAN", "starting_structure": "a calculated one from the Materials Project"}, "values": {"sites": {"Bi1": {"Vzz_1e21_V_per_m2": -30.9, "asymmetry": 0.54, "Vzz_axis": "at 17° to its shortest bond (to O)", "isotope": "209Bi", "quadrupole_coupling_size_MHz": 315, "highest_NQR_line_MHz": 51.3}, "Bi2": {"Vzz_1e21_V_per_m2": -34.8, "asymmetry": 0.33, "Vzz_axis": "at 33° to its shortest bond (to O)", "isotope": "209Bi", "quadrupole_coupling_size_MHz": 355, "highest_NQR_line_MHz": 58.6}, "V1": {"Vzz_1e21_V_per_m2": -4.48, "asymmetry": 0.85, "isotope": "51V", "quadrupole_coupling_size_MHz": 5.63, "highest_NQR_line_MHz": 1.11}, "V2": {"Vzz_1e21_V_per_m2": -5.62, "asymmetry": 0.22, "isotope": "51V", "quadrupole_coupling_size_MHz": 7.06, "highest_NQR_line_MHz": 1.51}, "O1": {"Vzz_1e21_V_per_m2": -2.19, "asymmetry": 0.5, "isotope": "17O", "quadrupole_coupling_size_MHz": 1.35, "highest_NQR_line_MHz": 0.388}, "O2": {"Vzz_1e21_V_per_m2": 3.57, "asymmetry": 0.18, "isotope": "17O", "quadrupole_coupling_size_MHz": 2.21, "highest_NQR_line_MHz": 0.659}, "O3": {"Vzz_1e21_V_per_m2": -1.27, "asymmetry": 0.87, "isotope": "17O", "quadrupole_coupling_size_MHz": 0.784, "highest_NQR_line_MHz": 0.212}, "O4": {"Vzz_1e21_V_per_m2": -3.84, "asymmetry": 0.79, "isotope": "17O", "quadrupole_coupling_size_MHz": 2.38, "highest_NQR_line_MHz": 0.651}, "O5": {"Vzz_1e21_V_per_m2": -2.95, "asymmetry": 0.94, "isotope": "17O", "quadrupole_coupling_size_MHz": 1.82, "highest_NQR_line_MHz": 0.487}, "O6": {"Vzz_1e21_V_per_m2": -4.89, "asymmetry": 0.32, "isotope": "17O", "quadrupole_coupling_size_MHz": 3.03, "highest_NQR_line_MHz": 0.891}, "O7": {"Vzz_1e21_V_per_m2": 2.79, "asymmetry": 0.96, "isotope": "17O", "quadrupole_coupling_size_MHz": 1.72, "highest_NQR_line_MHz": 0.459}}}, "ground_state": {"method": "r²SCAN", "program": "dft", "energy_above_hull_meV_per_atom": 17, "magnetic_order": "none"}, "notes_on_the_results": {"notes": ["By Löwdin's projections, Bi1's p orbital along the axis of Vzz holds 0.58 electrons, and the two across it 0.50 each on average; Bi2's p orbital along the axis of Vzz holds 0.62 electrons, and the two across it 0.51 each on average. These counts move charge from anions to cations, so they compare only between sites with like neighbours, and to about 0.03 electron. In our tests an imbalance of under 0.2 electron followed the gradient poorly.", "Where the asymmetry is near 1, Vzz's sign and axis say little.", "The remaining notes are on the crystal's structure and ground state.", "The crystal's relaxation began in space group P1 with 17 atoms in the primitive cell, and ended within 0.03 Å of the higher symmetry of space group Cm.", "Started from a learned potential's guess instead, DFT relaxes the crystal into another form, with space group P-1 and 14.68 Å³ per atom, which is 6 meV per atom lower.", "Such an estimate is often off by about 10 meV per atom. The estimate rests on a structure that a learned potential relaxed, and DFT didn't.", "Another structure of this formula, one from the Materials Project in space group P2_1/c, lies 11 meV per atom below the crystal.", "Without spin–orbit coupling, a wide gap in r²SCAN of an oxide of Bi is typically within about 10% of the measured edge of absorption."]}, "run_times": {"this_property": ["r²SCAN single point with electric field gradients (17 atoms, 196 k-points, 800 eV cutoff): 55 s on 16 vCPUs (AMD EPYC).", "r²SCAN single point (17 atoms, 196 k-points): 28 s on 16 vCPUs (AMD EPYC).", "Together these used 22 vCPU-minutes."]}}